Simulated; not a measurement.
{"formula": "CaVF5", "space_group": "P2_1/c", "property": "band gap and magnetic moments under pressure", "method": {"name": "r²SCAN+U (U = 1 eV on V), from cells of slightly less and more volume with the shape and atoms relaxed, at 0 K", "program": "dft", "known_error": "In our tests of r²SCAN on nine mostly stiff crystals without moments, the gap's dE/d ln V was on average 1.0 eV from the measured one and its dE/dP 7 meV per GPa, though a soft crystal's error per GPa can be many times that, and those tests say nothing of a magnet's slopes."}, "notes": ["The remaining notes are on the crystal's structure and ground state.", "In our tests on five chlorides and bromides, the gap in r²SCAN with a U was up to 1.5 eV too narrow. We have tested no fluoride, whose gap may be several eV too narrow.", "r²SCAN+U can choose the wrong magnetic order, or give one to a crystal that really has none."], "caution": "Some of these results are doubtful; see the notes after them.", "structure": {"cell": {"a": 5.447, "b": 10.133, "c": 7.644, "beta": 110.15}, "sites": [["Ca", "4e", 0.0357, 0.0208, 0.2569], ["V", "4e", 0.3892, 0.2467, 0.5995], ["F", "4e", 0.0984, 0.1219, 0.5562], ["F", "4e", 0.1395, 0.1128, 0.0002], ["F", "4e", 0.3258, 0.6396, 0.3627], ["F", "4e", 0.3553, 0.1934, 0.3403], ["F", "4e", 0.389, 0.6023, 0.803]], "relaxed_in": "r²SCAN+U (U = 1 eV on V)", "starting_structure": "a calculated one from the Alexandria database"}, "values": {"gap_slope_with_pressure_meV_per_GPa": 3.5, "gap_slope_with_log_volume_eV": -0.19, "least_direct_gap_slope_with_log_volume_eV": -0.08, "log_moment_slope_with_log_volume": 0.04, "hydrostatic_bulk_modulus_GPa": 54.4}, "ground_state": {"method": "r²SCAN+U", "program": "dft", "energy_above_hull_meV_per_atom": 0, "band_gap_eV": 2.01, "magnetic_order": "antiferromagnetic"}, "notes_on_the_results": {"notes": ["With 2% less and more volume (steps of 0.02 in ln V), and the shape and atoms relaxed, in the same magnetic order, the pressure changes by +1.04 and −1.14 GPa, which is a bulk modulus of 54.4 GPa. Each 1% of volume changes a by 0.61%, b by 0.09% and c by 0.33%, and the angles too.", "The r²SCAN+U gap changes by +1 meV when squeezed and by −7 meV when stretched, so dE/d ln V is −0.19 eV and dE/dP is 3.5 meV per GPa. The two sides differ, so that slope is rough.", "The least direct gap changes by +1 meV when squeezed and by −3 meV when stretched, so its dE/d ln V is −0.08 eV and its dE/dP is 1.5 meV per GPa. The two sides differ, so that slope is rough.", "The integral of the spin density's size, which is 0.30 μB per atom, changes by −0.08% when squeezed and by +0.08% when stretched, so d ln m/d ln V is 0.04.", "A slope of under 1 eV in the volume is within the method's error, so even its sign is unsure."]}, "run_times": {"this_property": ["r²SCAN+U relaxation in a fixed cell, 9 runs (28 atoms, 108 k-points, spin-polarised): from 53 s (3 steps) to 6.2 min (5 steps) on 16 vCPUs, summing to 23 min.", "r²SCAN+U single point with band energies, 3 runs (28 atoms, 108 k-points, spin-polarised): from 37 s (bands at 47 k-points) to 39 s (bands at 48 k-points) on 16 vCPUs (AMD EPYC), summing to 1.9 min.", "Together these used 6.5 vCPU-hours."]}}